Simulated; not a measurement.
{"formula": "SnWO4", "space_group": "P2_13", "property": "electric field gradients and quadrupole couplings", "method": {"name": "r²SCAN", "program": "dft", "known_error": "In our tests on 74 crystals, 83 quadrupole couplings of various elements lay typically 10% from the measured ones, and within 25% four times in five, though small ones can be far off."}, "notes": ["The gradients are for atoms at rest. Vzz is the tensor's principal value of largest size. A coupling is the size of eQVzz/h, for the isotope's tabulated quadrupole moment Q (Stone, IAEA, INDC(NDS)-0833, 2021). A site's number counts its element's sites in the structure's order.", "Spin–orbit coupling is left out, which can move the gradients at and beside Sn and W. In our tests it moved some heavy elements' by next to nothing, and Bi's in Bi₂Se₃ by over half.", "We haven't compared a gradient at W with measurement, so the known error doesn't cover it.", "The remaining notes are on the crystal's structure and ground state.", "A real form can lie above another if it is made at high pressure or temperature. DFT can also misrank two forms, as r²SCAN puts rutile above anatase, and hcp Co above bcc.", "In a wide-gap oxide of Ti, V, Nb, Ta, Mo or W, the gap in r²SCAN is typically 0 to 15% below the measured edge of absorption, by our tests.", "With spin–orbit coupling a gap in r²SCAN is usually too narrow, so it needn't be nearer the real one than the gap without."], "structure": {"cell": {"a": 7.361}, "sites": [["Sn", "4a", 0.3374, 0.3374, 0.3374], ["W", "4a", 0.6637, 0.6637, 0.6637], ["O", "4a", 0.8017, 0.8017, 0.8017], ["O", "12b", 0.0495, 0.3648, 0.2754]], "relaxed_in": "r²SCAN", "starting_structure": "a calculated one from the Open Quantum Materials Database"}, "values": {"sites": {"Sn": {"Vzz_1e21_V_per_m2": -21.1, "asymmetry": 0.0}, "W": {"Vzz_1e21_V_per_m2": 3.68, "asymmetry": 0.0}, "O1": {"Vzz_1e21_V_per_m2": 0.8, "asymmetry": 0.0, "Vzz_axis": "along ⟨111⟩ (towards a neighbouring W)", "isotope": "17O", "quadrupole_coupling_size_MHz": 0.494, "highest_NQR_line_MHz": 0.148}, "O2": {"Vzz_1e21_V_per_m2": 4.67, "asymmetry": 0.16, "Vzz_axis": "towards a neighbouring W", "isotope": "17O", "quadrupole_coupling_size_MHz": 2.89, "highest_NQR_line_MHz": 0.863}}}, "ground_state": {"method": "r²SCAN", "program": "dft", "energy_above_hull_meV_per_atom": 28, "magnetic_order": "none"}, "notes_on_the_results": {"notes": ["By Löwdin's projections, O1's p orbital along the axis of Vzz holds 1.56 electrons, and the two across it 1.62 each on average; O2's p orbital along the axis of Vzz holds 1.52 electrons, and the two across it 1.69 each on average. These counts move charge from anions to cations, so they compare only between sites with like neighbours, and to about 0.03 electron. In our tests an imbalance of under 0.2 electron followed the gradient poorly.", "The remaining notes are on the crystal's structure and ground state.", "Another structure of this formula, a measured one (COD 9007595) in space group Pnna, lies 26 meV per atom below the crystal."]}, "run_times": {"this_property": ["r²SCAN single point with electric field gradients (24 atoms, 5×5×5 k-mesh): 13 s on 4 vCPUs (AMD EPYC).", "r²SCAN single point (24 atoms, 5×5×5 k-mesh): 21 s on 4 vCPUs (AMD EPYC).", "Together these used 2.3 vCPU-minutes."]}}